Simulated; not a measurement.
{"formula": "Cs2TlZn2F7", "space_group": "I4/mmm", "property": "orbital make-up of the electronic states", "method": {"name": "r²SCAN, with Löwdin's projections of the states", "program": "our DFT code", "known_error": "In our tests on 61 crystals, our DFT code and VASP agreed within 0.05 eV on a centre and 1 point on a share nine times in ten, but another choice of orbitals often changes a share by 10 to 60% of itself, and typically moves a centre by 0.1 eV, or by 0.3 for an early metal's d and 0.7 for a metal's p."}, "notes": ["Our DFT code projects the states on free atoms' orbitals, made orthogonal by Löwdin's method, and our own script averages over energy, so counts and shares are approximate.", "A shell's centre is the mean energy of the middle 80% of its filled states, over all its element's atoms, and its marks are the means around their 10% and 90% points. Its count includes its share of the bonds, so a formally empty shell has one too.", "What a shell has below the lowest energy that is counted, as in the 2s bands of N, O and F, is left out, so its count can be short.", "In our tests against measurement (in arXiv:1505.05245 and arXiv:2007.11150), r²SCAN put the d states of Zn and Cd 1.6 to 3.2 eV too high.", "Energies are from the valence-band top, and states are counted down to −12 eV, or −17 for Cs 5p, Tl 6s and Zn 3d. A shell may have gaps between its marks, so its centre is a mean and needn't be a level. Weight in a distant band can pull a mark far out, and the centre too.", "The shares of the highest filled and the lowest empty state are means over any states that are degenerate with them. Those within 0.3 eV can differ, since a flatter band nearby can outweigh that state.", "The empty d shell of Cs isn't projected on, so the other atoms' shares take in part of that weight.", "These states are calculated without spin–orbit coupling, which would split Cs 5p and Tl 6p.", "The remaining notes are on the crystal's structure and ground state.", "Without spin–orbit coupling, the gap in r²SCAN of a halide of Tl or Pb is typically about 10% too narrow."], "caution": "Some of these results are doubtful; see the notes after them.", "structure": {"cell": {"a": 4.2, "c": 22.787}, "sites": [["Cs", "4e", 0, 0, 0.1845], ["Tl", "2a", 0, 0, 0], ["Zn", "4e", 0, 0, 0.4113], ["F", "2b", 0, 0, 0.5], ["F", "4e", 0, 0, 0.3238], ["F", "8g", 0, 0.5, 0.089]], "relaxed_in": "r²SCAN", "starting_structure": "a calculated one from the Alexandria database"}, "values": {"filled_shells": {"Cs 5p": {"electrons_per_atom": 5.9, "centre_eV": -6.25, "lower_mark_eV": -6.7, "upper_mark_eV": -4.6}, "Tl 6s": {"electrons_per_atom": 1.9, "centre_eV": -1.68, "lower_mark_eV": -4.9, "upper_mark_eV": -0.1}, "Tl 6p": {"electrons_per_atom": 0.5, "centre_eV": -3.23, "lower_mark_eV": -5.1, "upper_mark_eV": -2.2}, "Zn 3d": {"electrons_per_atom": 10.0, "centre_eV": -3.77, "lower_mark_eV": -5.1, "upper_mark_eV": -1.7}, "F 2p": {"electrons_per_atom": 5.8, "centre_eV": -2.71, "lower_mark_eV": -5.1, "upper_mark_eV": -1.5}}, "shares_within_0.3_eV_of_the_valence_band_top_percent": {"Tl 6s": 58, "F 2p": 40, "Zn 3d": 1, "the rest": 1}, "shares_within_0.3_eV_of_the_conduction_band_bottom_percent": {"Tl 6p": 25, "F 2p": 8, "Tl 6s": 1, "the rest": 66}, "shares_of_the_highest_filled_state_percent": {"Tl 6s": 58, "F 2p": 40, "Zn 3d": 1, "the rest": 1}, "shares_of_the_lowest_empty_state_percent": {"Tl 6p": 27, "F 2p": 7, "Zn 3d": 1, "the rest": 65}}, "ground_state": {"method": "r²SCAN", "program": "our DFT code", "energy_above_hull_meV_per_atom": 13, "magnetic_order": "none"}, "notes_on_the_results": {"notes": ["The highest energy at which Cs 5p holds most of the states is −5.81 eV, with no empty range between that and the next filled states.", "The rest of the states lies in shells that aren't named, such as most elements' outer s, or in no orbital, as between the atoms. At the conduction-band bottom it is so large that the named shells are a poor description. Most metals' empty p shells aren't projected on, so their neighbours' counts and shares take in part of that weight."]}, "run_times": {"this_property": ["Our DFT code, r²SCAN single point with density of states (12 atoms, 6×6×6 k-mesh, 14×14×14 k-mesh for the density of states): 10 s on 16 vCPUs (AMD EPYC)."]}}